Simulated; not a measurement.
{"formula": "Ca5Ga2Sb6", "space_group": "Pbam", "property": "point defect", "of": {"defect": "Sn on Sb's site", "site": ["Sb", "4h", 0.0242, 0.4002, 0.5]}, "method": {"name": "HSE06 supercell at one k-point, with the atoms held where r²SCAN+rVV10 left them after a search in PBEsol, and corrected for its size", "program": "VASP 6.6.1, with our DFT code for the band gap and the permittivities, and pydefect 0.10.1 for the correction"}, "notes": ["Only the nearest neighbours are listed, so longer bonds may be left out.", "The remaining notes are on the crystal's structure and ground state.", "The ground state's band edges weren't searched for again with spin–orbit coupling, so its gap with that may be too wide. The ground state's two gaps alone don't show whether spin–orbit coupling has inverted the bands."], "caution": "Some of these results are doubtful; see the notes after them.", "values": {"host_band_gap_eV": 0.37, "stable_charges": null, "transition_levels": [{"charges": "+1/-1", "above_valence_band_eV": null, "below_conduction_band_eV": null}]}, "structure": {"cell": {"a": 12.056, "b": 13.959, "c": 4.439}, "sites": [["Ca", "2a", 0, 0, 0], ["Ca", "4g", 0.0914, 0.2475, 0], ["Ca", "4g", 0.1726, 0.516, 0], ["Ga", "4h", 0.1704, 0.7113, 0.5], ["Sb", "4g", 0.1624, 0.8219, 0], ["Sb", "4h", 0.0242, 0.4002, 0.5], ["Sb", "4h", 0.1553, 0.0922, 0.5]], "relaxed_in": "r²SCAN+rVV10", "starting_structure": "a calculated one from the Materials Project"}, "ground_state": {"method": "r²SCAN+rVV10", "program": "our DFT code", "energy_above_hull_meV_per_atom": 0, "magnetic_order": "none"}, "notes_on_the_results": {"notes": ["Charges from +1 to −1 were calculated, in a supercell of 78 atoms whose images lie 12.1 Å apart. There, at one mean-value k-point, away from Γ, VASP relaxed ten defect structures with PBEsol, and then, with r²SCAN+rVV10, the best at each charge that the defect held. A relaxation stops, often at its first step in the second functional, once it is predicted to gain under 4 meV more in the first or 8 meV in the second, and that gain is counted. One that runs out of steps may have up to 50 meV left. The size correction (after Kumagai and Oba) uses a static permittivity of 17 to 21 by axis, from our DFT code's perturbation theory with r²SCAN. That functional gives this crystal a direct gap of only 0.14 eV, so the permittivity is a rough one, from a coarse k-mesh that avoids the points of high symmetry. Of three sites it is on the one that is lowest at a charge of −1, by 0.29 and 0.62 eV in PBEsol. Its other charges were started only there, and on another site its levels may differ.", "VASP then ran HSE06 on two of the defect's structures and on the perfect cell, with the atoms held. Those are the states that were stable in r²SCAN or might become so, and the hybrid hasn't tested any other charge. The valence-band top is the perfect cell's highest level, moved by r²SCAN's step from its k-point to the true top, and the gap of 0.4 eV is HSE06's by our DFT code. These values leave out spin–orbit coupling, which narrows the ground state's gap by 0.04 eV.", "The study in r²SCAN has these doubts. At a charge of +1, but for the move of the valence-band top to HSE06's, holes are bound hardly more deeply than in the perfect crystal, if at all, and may lie on the host. So that charge isn't counted. Whether a charge more positive than 0 is stable isn't known, since that turns on an energy that this method can't give. The hybrid ran only on its structures, so a level beside a charge of +1 isn't settled here either.", "As the Fermi level rises through the gap, the defect's charge seems to go from +1 to −1. (+1/−1) isn't settled: at a charge of 0, not every starting structure settled in the search for a distortion that traps its hole. Whatever that state's energy, the charges +1 and −1 cross 0.09 eV above the valence-band top and 0.28 eV below the conduction-band bottom, so the acceptor level is at least that deep. The charge of +1 may not be stable at all, since the state at a charge of 0 may lie lower.", "Counting from the valence-band top, the study from r²SCAN+rVV10's energies, in the same gap, has (+1/−1) unsettled at 0.06 eV. Not all of that study's levels are settled.", "At a charge of −1, it has 1 Ga at 2.74 Å, 1 Sb at 2.86 Å and 4 Ca at 3.14 to 3.23 Å, where Sb had 1 Ga at 2.82 Å, 1 Sb at 2.85 Å and 4 Ca at 3.18 to 3.28 Å. At a charge of +1, it has 1 Ga at 2.74 Å, 1 Sb at 2.80 Å and 4 Ca at 3.23 to 3.33 Å, where Sb had 1 Ga at 2.82 Å, 1 Sb at 2.85 Å and 4 Ca at 3.18 to 3.28 Å.", "Not every starting structure settled in the search for a distortion that traps a hole at a charge of −1, so a lower state at a charge of 0 may have been missed.", "The remaining notes are on the crystal's structure and ground state.", "In r²SCAN+rVV10, a gap as narrow as this crystal's is often half the real one, or less."], "on_the_method": {"known_error": "Only two deep acceptors' levels were checked, which were 0.06 and 0.13 eV deeper than measured."}}, "run_times": {"this_property": ["Our DFT code, r²SCAN single point (26 atoms, 12 k-points): 32 s on 4 vCPUs (AMD EPYC).", "Our DFT code, r²SCAN single point (26 atoms, 81 k-points): 24 s on 16 vCPUs (AMD EPYC).", "Our DFT code, r²SCAN single point with band energies, 4 runs (26 atoms, 40 k-points): from 21 s (bands at 7 k-points) to 43 s (bands at 71 k-points) on 16 vCPUs (AMD EPYC), summing to 1.8 min.", "Our DFT code, HSE06 single point with band energies, 3 runs (26 atoms, 12 k-points): from 6.2 min (bands at 3 k-points) to 8.9 min (bands at 6 k-points) on 32 vCPUs (AMD EPYC), summing to 22 min.", "Our DFT code, r²SCAN single point with band energies (26 atoms, 32 k-points, bands at 4 k-points): 18 s on 16 vCPUs (AMD EPYC).", "Our DFT code, r²SCAN DFPT permittivity and Born charges with their ground state (26 atoms, 12 k-points): 11 min on 16 vCPUs (AMD EPYC).", "Our DFT code, r²SCAN DFPT Γ-point phonons with their ground state (26 atoms, 12 k-points): 43 min on 16 vCPUs (AMD EPYC).", "pydefect, finite-size charge corrections, 12 runs: 2 to 3 s each on 4 vCPUs (AMD EPYC), summing to 29 s.", "Its runs, timed or not, include those on the perfect crystal, and the semilocal search for the defect's structures."]}}